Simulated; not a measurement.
{"formula": "Hg3ZnSe4", "space_group": "I-42m", "property": "Bader charges", "method": {"name": "r²SCAN+rVV10, with Bader's analysis of the density", "program": "our DFT code", "known_error": "In our tests on over 100 crystals, our DFT code's and VASP's mean charges of an element differed by 0.01 e in the median, and by about 0.3 e at most, in perchlorates, where our DFT code's match a calculation with all the electrons."}, "notes": ["A Bader charge is not an oxidation state: in a salt it's usually smaller, and in an alloy it also counts how the atoms share the space.", "Our own script averages the atoms' charges, and gives any maximum of the density on a bond between two like atoms of a non-metal or metalloid to those atoms.", "Electrons between the atoms, as in an electride, count as an atom's unless the density has a maximum there.", "The values leave out spin–orbit coupling."], "caution": "The crystal's structure or ground state is in some doubt; see the notes after the results.", "values": {"mean_charges_e": {"Hg": 0.43, "Zn": 0.82, "Se": -0.53}, "mean_basin_volumes_Å3": {"Hg": 26.8, "Zn": 15.0, "Se": 30.5}}, "structure": {"cell": {"a": 6.017, "c": 12.002}, "sites": [["Hg", "2a", 0, 0, 0], ["Hg", "4d", 0, 0.5, 0.25], ["Zn", "2b", 0, 0, 0.5], ["Se", "8i", 0.2345, 0.2345, 0.3819]], "relaxed_in": "r²SCAN+rVV10", "starting_structure": "a calculated one from the Alexandria database"}, "ground_state": {"method": "r²SCAN+rVV10", "program": "our DFT code", "energy_above_hull_meV_per_atom": 24, "magnetic_order": "none"}, "notes_on_the_results": {"notes": ["The remaining notes are on the crystal's structure and ground state.", "The ground state's bands, in r²SCAN+rVV10, touch or overlap only slightly, and that functional can close a real gap."]}, "run_times": {"this_property": ["Our DFT code, r²SCAN+rVV10 single point with Bader charges (8 atoms, 392 k-points): 27 s on 4 vCPUs (AMD EPYC)."]}}